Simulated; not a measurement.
{"formula": "Na2FeO4", "space_group": "Cmcm", "property": "effective masses", "method": {"name": "r²SCAN+U without spin–orbit coupling or phonons, as the bare bands' conductivity masses, averaged over each edge's carriers at 300 K", "program": "The DFT code and BoltzTraP2 26.3.1"}, "notes": ["A carrier's mass is the harmonic mean over directions.", "The distance to the next band is the least at one k-point, among the states within 0.1 eV of the edge.", "The moments are held in their order, which a real crystal may have lost at 300 K. Another order, even of nearly the same energy, can halve or double a heavy mass.", "These masses can depend strongly on the U, and with the same U two codes differed by a quarter in one of our tests. Real carriers in such a crystal may hop as small polarons, which are left out.", "Coordinates of k are in the reciprocal axes of the conventional cell.", "The remaining notes are on the crystal's structure and ground state.", "In our tests on oxides, the gap in r²SCAN with a U missed measured ones by 0.5 eV on average, and was about as often too wide as too narrow.", "r²SCAN+U can choose the wrong magnetic order, or give one to a crystal that really has none."], "caution": "Some of these results are doubtful; see the notes after them.", "structure": {"cell": {"a": 5.76, "b": 9.134, "c": 7.121}, "sites": [["Na", "4a", 0, 0, 0], ["Na", "4c", 0, 0.315, 0.25], ["Fe", "4c", 0, 0.6465, 0.25], ["O", "8f", 0, 0.2498, 0.564], ["O", "8g", 0.2325, 0.5408, 0.25]], "relaxed_in": "r²SCAN+U (U = 2.5 eV on Fe)", "starting_structure": "a calculated one from the Materials Project"}, "values": {"electron_mass_mₑ": 5.4, "electron_masses_by_direction_mₑ": {"along a": 3.1, "along b": 5.2, "along c": 30}, "electron_density_of_states_mass_mₑ": 9.6, "effective_density_of_conduction_states_at_300_K_per_cm3": 7.4e+20, "conduction_bottom_at": "zone-boundary point k = (0, 1, 0)", "distance_to_the_next_conduction_band_of_its_spin_eV": 0.15, "hole_mass_mₑ": 5.0, "hole_masses_by_direction_mₑ": {"along a": 2.8, "along b": 5.5, "along c": 14}, "hole_density_of_states_mass_mₑ": 4.8, "effective_density_of_valence_states_at_300_K_per_cm3": 2.7e+20, "valence_top_at": "Γ", "distance_to_the_next_valence_band_of_its_spin_eV": 0.35}, "ground_state": {"method": "r²SCAN+U", "program": "dft", "energy_above_hull_meV_per_atom": 127, "magnetic_order": "antiferromagnetic"}, "notes_on_the_results": {"notes": ["The gap of these bands, 1.84 eV, is well under HSE06's, 3.16, but HSE06 can overstate the gaps of such compounds, so either may be the nearer."], "on_the_method": {"known_error": "We have no test on magnets or on bands as narrow as its electrons' and holes', whose masses depend strongly on the functional and the U, and whose real carriers often hop as small polarons."}}, "run_times": {"this_property": ["r²SCAN+U single point with band energies, 5 runs (14 atoms, 192 k-points, spin-polarised): from 20 s (bands at 60 k-points) to 48 s (bands at 290 k-points) on 16 vCPUs (AMD EPYC), summing to 2.8 min.", "BoltzTraP2, band interpolation and Boltzmann transport (14 atoms, 14 bands, 369 irreducible k-points): 10 s on 4 vCPUs (AMD EPYC).", "Together these used 45 vCPU-minutes."]}}